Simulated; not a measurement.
{"formula": "MgCl2", "space_group": "P-3m1", "property": "relaxed structure and formation energy", "method": {"name": "r²SCAN+rVV10", "program": "dft", "known_error": "On layered crystals in our tests, it missed measured formation enthalpies by 0.08 eV per atom and volumes by 1.9% on average. Its competing phases and elements may have used any of our builds. Put on one zero, their energies agreed within 0.13 meV per atom in nine of ten, but about one magnetic run in fifty ended in another state."}, "notes": ["A learned potential took the relaxation's first steps, and DFT finished it. No distortion of lower symmetry was looked for, except any that an order of spins or orbitals brings, so the crystal may be unstable against one.", "The hull is built from a list of measured and predicted phases of these elements, in the same method. Most of those were relaxed by a learned potential and then loosely by DFT, which in a few left the potential's cell as it was.", "The formation energy is relative to hcp Mg and Cl₂ molecules.", "The gap of a halide in r²SCAN+rVV10 is typically 25 to 35% too narrow, by our tests."], "caution": "Some of these results are doubtful; see the notes after them.", "structure": {"cell": {"a": 3.622, "c": 5.83}, "sites": [["Mg", "1a", 0, 0, 0], ["Cl", "2d", "1/3", "2/3", 0.2347]], "relaxed_in": "r²SCAN+rVV10", "before_relaxation": {"source": "a measured one from the Crystallography Open Database", "space_group": "P-3m1", "cell": {"a": 3.641, "c": 5.927}, "sites": [["Mg", "1a", 0, 0, 0], ["Cl", "2d", "1/3", "2/3", 0.23]]}}, "values": {"formation_energy_eV_per_atom": -2.229, "energy_above_hull_meV_per_atom": 0, "cohesive_energy_eV_per_atom": 3.71, "band_gap_eV": 6.33, "gap_is_direct": true, "least_direct_gap_eV": 6.33, "density_g_per_cm3": 2.39, "volume_Å3_per_atom": 22.08, "magnetic_order": "none", "dimensions_of_bonding": 2, "is_polar": false, "nearest_neighbours_Å": {"Mg–Cl": 2.5}, "neighbours": {"Mg": "6 Cl at 2.50 Å [MgCl₆ octahedron]", "Cl": "3 Mg at 2.50 Å"}, "shortest_distances_of_other_pairs_Å": {"Mg–Mg": 3.62}, "lowest_mixture_of_other_formulas": [{"formula": "MgCl6", "space_group": "P-1", "share_of_atoms": 0.778, "formation_energy_eV_per_atom": -1.008, "structure_is_from": "OQMD"}, {"formula": "Mg", "share_of_atoms": 0.222}], "energy_above_that_mixture_meV_per_atom": -1445}, "measured": ["Measured at an unlisted temperature: a = 3.641 Å and c = 5.927 Å (Zeitschrift für Kristallographie 159, 297, 1982; COD 8103685). The relaxed volume is 2.7% smaller. In the measured cell, the relaxed fractional coordinates put every atom within 0.03 Å of its measured place.", "Measured on MgCl2 (R-3m): band gap 9.2 eV.", "Measured on MgCl2 (R-3m): cohesive energy 245.69 kcal/mol, or 3.5514 eV per atom (single crystal, 0 K).", "Measured on MgCl2 (R-3m): cohesive energy 247 kcal/mol, or 3.57 eV per atom (total bonding energy per mole of formula units).", "Measured on MgCl2 (R-3m): cohesive energy 1032.4 kJ/mol, or 3.5666 eV per atom (enthalpy of atomisation at 298 K).", "Measured on MgCl2 (chloromagnesite, R-3m): density 2.333 g/cm³ (298 K, X-ray diffraction).", "Measured on MgCl2 (rhombohedral, R-3m): density 2.32 g/cm³.", "Measured on MgCl2 (R-3m): density 2.33 g/cm³ (298 K).", "Measured on MgCl2 (R-3m): formation enthalpy -641.7 kJ/mol (298 K, reviewed thermochemical data).", "Measured on MgCl2 (hexagonal, R-3m): formation enthalpy -641.3 kJ/mol (298 K).", "Measured on MgCl2 (R-3m): formation enthalpy -644 kJ/mol (298 K).", "Measured: volume 22.68 Å³/atom (diffraction)."], "notes_on_the_results": {"notes": ["Through its 6 Cl, Mg shares edges with 6 Mg.", "The strongest bonds, judged by their lengths, form layers, and the shortest contact between those is Cl–Cl at 3.73 Å.", "Another structure of this formula, one from the Materials Project in space group R-3m, is level with the crystal, and has nearly the same volume.", "The relaxed crystal is itself among the listed phases, one from the Materials Project, and the Materials Project or the COD lists a sample in its space group.", "No moments survive from a start with parallel spins.", "The band gap is direct, at Γ."]}, "run_times": {"relaxation_and_ground_state": ["r²SCAN+rVV10 single point (3 atoms, 196 k-points, spin-polarised): 6 s on 4 vCPUs (AMD EPYC).", "r²SCAN+rVV10 relaxation, 2 runs (3 atoms): 9 s (196 k-points, 7 steps) and 9 s (700 k-points, 2 steps) on 4 vCPUs (AMD EPYC).", "r²SCAN+rVV10 single point with band energies, 2 runs (3 atoms, 196 k-points): 6 s (bands at 117 k-points) and 6 s (bands at 3 k-points) on 4 vCPUs (AMD EPYC).", "Together these used 2.4 vCPU-minutes."]}}